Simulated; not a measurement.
{"formula": "Fe2In2O7", "space_group": "Fd-3m", "property": "plasma frequency and Fermi velocity", "method": {"name": "r²SCAN+U (U = 2.5 eV on Fe)", "program": "The DFT code and BoltzTraP2 26.3.1", "known_error": "In our tests on 28 metals, its plasma frequencies missed the measured ones by 13% in the median and were mostly too high, most of all in the magnets Fe and FeSn, at 1.7 and 2.6 times the measured."}, "notes": ["BoltzTraP2 interpolated the bands from 84 irreducible k-points. The sums over the Fermi surface are at 300 K, without spin–orbit coupling. The plasma frequency is Drude's, unscreened. All electrons are taken to have one mean free path λ, which isn't calculated. Correlations that make electrons heavier are left out.", "These figures depend on the U, and this method can leave a real Mott insulator metallic.", "These are the figures of the magnetic order that is given, and can change much with that order.", "The remaining notes are on the crystal's structure and ground state.", "r²SCAN+U can choose the wrong magnetic order, or give one to a crystal that really has none."], "caution": "The crystal's structure or ground state is in some doubt; see the notes after the results.", "structure": {"origin_choice": 2, "cell": {"a": 9.836}, "sites": [["Fe", "16c", 0, 0, 0], ["In", "16d", 0.5, 0.5, 0.5], ["O", "8b", 0.375, 0.375, 0.375], ["O", "48f", 0.3338, 0.125, 0.125]], "relaxed_in": "r²SCAN+U (U = 2.5 eV on Fe)", "starting_structure": "a guess, made by putting other elements into another crystal's structure, and relaxing or resizing it with learned potentials"}, "values": {"plasma_frequency_eV": 2.1, "rms_fermi_velocity_1e5_m_per_s": 3.59, "resistivity_times_mean_free_path_1e-16_ohm_m2": 41.9, "spin_polarisation_of_current_percent": 100}, "ground_state": {"method": "r²SCAN+U", "program": "dft", "energy_above_hull_meV_per_atom": 113, "magnetic_order": "ferromagnetic", "kind_of_order_is_decided_in_this_method": false}, "notes_on_the_results": {"notes": ["The mean plasma frequency is 2.10 eV for the majority spin and 0.00 eV for the minority spin, which add in squares. In these sums the two spins have 0.14 and 0.00 states per eV and atom. With one relaxation time, the current's spin polarisation is 100%, in favour of the majority spin.", "The remaining notes are on the crystal's structure and ground state.", "The magnetic order is undecided, since the lowest states are too close to rank with confidence.", "The Fe ions lie on a symmetry axis and, by a rough count from the net moment, may have their d level partly filled, and no run started from a Jahn–Teller distortion that alternates from ion to ion. So r²SCAN+U could have missed a gap that needs such a distortion, or an order of the orbitals or charges.", "The crystal comes out as a metal with its U, which suits insulators: a U favours moments, and an order of charges or orbitals that would open a gap can be missed."]}, "run_times": {"this_property": ["r²SCAN+U single point with band energies, 5 runs (22 atoms, 8×8×8 k-mesh, spin-polarised): from 17 s (bands at 20 k-points) to 81 s (bands at 320 k-points) on 16 vCPUs (AMD EPYC), summing to 3.4 min.", "BoltzTraP2, band interpolation and Boltzmann transport, 3 runs (22 atoms): from 3 s (6 bands, 20 irreducible k-points) to 5 s (7 bands, 84 irreducible k-points) on 4 vCPUs (AMD EPYC), summing to 11 s.", "Together these used 55 vCPU-minutes."]}}